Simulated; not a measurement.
{"material": "amorphous C₆₀H₄₀ at 1.737 g/cm³", "nominal_atomic_percent": {"C": 60.0, "H": 40.0}, "how_its_cells_were_made": "Learned potentials (NEPs) cooled 6 melts of about 140 atoms (starting temperature 4000 K) at 8.8 to 35 K/ps, at the stated density. Of several coolings of each, the amorphous one of lowest energy was annealed by the learned potential PET-MAD. The amorphous ones were 5 from NEP89. VASP, in r²SCAN+rVV10 without spin, then relaxed each glass's atoms at 0 K. Springs hindered gas molecules from forming while it was hot. The density is an input. So fast a quench leaves far more dangling bonds than a real film has, and the composition may really crystallise or unmix.", "remarks": ["Some of these results are doubtful; see the notes after them."], "cell": "Number 3 of 5. One cell's values scatter about the glass's.", "atoms_in_the_cell": {"C": 84, "H": 56}, "structure": {"method": "A learned potential's quench, last relaxed in r²SCAN+rVV10 by our DFT code.", "cubic_cell_side_angstrom": 10.061, "positions_angstrom": {"C": [[7.11, 6.33, 4.91], [6.65, 2.04, 5.37], [3.05, 3.53, 5.93], [0.65, 6.92, 5.51], [0.08, 5.22, 7.66], [5.15, 9.06, 1.62], [3.17, 9.43, 6.7], [4.86, 8.24, 8.0], [5.51, 9.77, 6.2], [2.1, 6.81, 3.53], [7.51, 9.02, 1.81], [6.22, 6.95, 0.54], [5.26, 0.09, 4.79], [4.49, 9.03, 6.9], [8.56, 3.83, 8.85], [3.94, 8.14, 9.01], [4.06, 6.97, 2.15], [6.32, 1.12, 1.46], [9.54, 5.64, 1.44], [0.68, 5.58, 0.53], [1.06, 7.67, 4.3], [0.01, 9.32, 8.72], [6.21, 3.61, 8.01], [6.29, 9.74, 1.49], [8.78, 8.99, 8.5], [9.96, 8.26, 3.48], [6.29, 1.06, 4.3], [5.19, 4.04, 7.12], [2.26, 9.33, 7.72], [6.27, 7.52, 3.02], [6.22, 3.76, 2.35], [2.21, 5.4, 3.47], [6.07, 6.62, 4.0], [0.6, 3.04, 0.73], [3.86, 5.66, 1.76], [1.38, 0.93, 3.87], [0.41, 1.05, 4.98], [2.7, 8.76, 8.93], [5.17, 1.78, 1.27], [6.23, 7.65, 8.11], [5.89, 2.66, 8.97], [9.13, 5.55, 6.72], [4.99, 3.18, 1.74], [4.2, 1.36, 0.21], [1.63, 6.61, 6.46], [3.71, 3.4, 2.57], [0.85, 9.81, 7.6], [8.39, 6.81, 4.73], [9.51, 2.2, 4.57], [5.35, 7.64, 1.81], [2.3, 1.93, 4.13], [1.14, 0.26, 2.66], [3.17, 4.78, 2.63], [4.61, 2.18, 9.09], [6.8, 5.43, 5.98], [3.95, 3.36, 7.1], [7.52, 8.19, 2.92], [1.93, 8.83, 0.03], [6.83, 7.81, 9.48], [0.77, 4.22, 9.85], [4.35, 5.3, 0.46], [7.83, 5.02, 6.87], [9.82, 4.34, 8.75], [8.67, 7.76, 3.67], [7.53, 4.15, 7.92], [2.18, 2.4, 5.51], [3.31, 2.26, 3.18], [0.61, 9.12, 10.02], [6.46, 0.26, 6.96], [0.27, 9.27, 2.47], [5.5, 5.01, 6.17], [1.35, 5.81, 7.53], [9.84, 9.06, 1.1], [7.39, 1.28, 6.45], [7.97, 8.57, 9.6], [0.68, 1.31, 7.44], [3.16, 7.55, 3.01], [5.41, 5.88, 9.97], [7.6, 1.81, 1.76], [3.67, 2.47, 8.1], [8.51, 8.92, 0.84], [9.42, 6.43, 5.65], [7.41, 3.18, 2.29], [1.18, 1.69, 6.1]], "H": [[7.77, 1.9, 7.25], [4.17, 9.5, 1.68], [6.87, 8.06, 7.35], [8.69, 1.81, 4.0], [2.42, 4.42, 6.08], [6.15, 6.6, 7.84], [1.66, 8.53, 4.64], [2.63, 6.99, 6.32], [4.15, 7.64, 9.93], [8.23, 1.21, 2.42], [4.7, 5.4, 5.56], [7.18, 0.5, 3.98], [1.76, 4.13, 9.39], [9.27, 6.67, 1.64], [6.47, 0.05, 8.02], [5.15, 6.06, 4.03], [4.89, 3.73, 0.81], [2.9, 9.96, 5.8], [7.06, 6.5, 1.06], [5.2, 9.26, 4.16], [0.55, 2.09, 0.19], [9.76, 3.12, 1.32], [0.0, 2.92, 3.97], [1.55, 4.79, 4.08], [2.13, 5.61, 8.24], [0.6, 6.38, 9.85], [4.27, 0.56, 4.74], [8.26, 0.78, 6.01], [1.44, 3.0, 1.42], [8.33, 3.2, 9.69], [5.72, 2.41, 5.78], [9.67, 1.49, 7.49], [3.75, 4.62, 9.92], [9.73, 5.16, 2.41], [9.9, 0.15, 5.21], [2.75, 1.93, 8.11], [5.89, 1.59, 3.46], [3.15, 1.55, 0.45], [1.59, 5.78, 1.08], [6.65, 2.33, 9.65], [6.13, 4.74, 2.8], [3.26, 8.59, 3.31], [5.66, 5.58, 8.98], [4.3, 0.31, 10.01], [1.1, 1.85, 8.28], [8.42, 9.0, 7.48], [1.57, 0.69, 1.76], [7.19, 2.9, 4.98], [2.35, 8.51, 0.97], [3.68, 3.77, 5.07], [9.12, 2.72, 5.44], [8.26, 3.69, 2.71], [0.45, 9.37, 6.69], [8.67, 5.15, 0.99], [8.19, 1.8, 0.83], [3.86, 1.39, 2.84]]}}, "density": {"method": "It's an input.", "g_per_cm3": 1.74}, "pressure": {"method": "The static pressure at that density, in r²SCAN+rVV10 by our DFT code.", "known_error": "It was within 1.5 GPa of VASP's in 19 films. It depends on the quench, and isn't a prediction of a deposited film's stress.", "gpa": 6.9}, "thermal_conductivity": {"method": "Calculated by the harmonic theory of Allen and Feldman, in r²SCAN+rVV10 without spin, by our plane-wave PAW DFT code. That relaxed the cell's atoms again at its volume, to 0.003 eV/Å, and found its force constants by perturbation theory, at 500 eV and the k-point (¼, ¼, ¼). They were interpolated to 4×4×4 wavevectors, with the long-ranged forces of the Born charges. A mode's diffusivity sums its couplings to the others by the heat flux, and we gave that sum's delta function a Gaussian's standard deviation of 2.5 meV, which is four spacings of the lower half of the modes. The modes have Bose–Einstein statistics, and the structure is frozen at every temperature. Anharmonicity, the long free paths of sound waves, any electrons' heat and a film's interfaces are left out.", "known_error": "It failed its check, and can read far too low. For 17 films of silicon nitride, silicon and carbon at room temperature, it gave a median 0.7 of the measured value, and 0.4 to 1.0 for eight in ten. It told them apart no better than one constant does. Hydrogenated silicon came out at a third of the measured value, and a bulk diamond-like carbon at under a tenth. Three carbon films read 0.8 to 1.5 at room temperature, and 0.4 to 0.9 at 100 K.", "at_300_k_w_per_m_k": 0.902, "along_x_y_and_z_at_300_k_w_per_m_k": [1.12, 0.675, 0.906], "by_temperature_w_per_m_k": {"100 K": 0.35, "150 K": 0.528, "200 K": 0.678, "250 K": 0.801, "300 K": 0.902, "400 K": 1.05, "500 K": 1.16, "600 K": 1.23}}, "dielectric_response": {"method": "Perturbation theory in r²SCAN+rVV10 by our DFT code, on a shifted 2×2×2 mesh, with the ions' part from the harmonic modes at Γ. One soft mode can dominate that part in a cell.", "known_error": "These weren't checked against measurements, and defect levels in a quenched cell's gap can inflate them. In 16 cells the electronic constant was a median 7% above that of a method in VASP, and the static one 11%.", "electronic_dielectric_constant": 6.02, "static_dielectric_constant": 6.44, "mean_born_charges_e": {"C": -0.03, "H": 0.04}}, "notes_on_the_results": {"remarks": ["1 of the 6 melts ended with crystallites or stacked layers, and is left out.", "The cells together hold free molecules, which a real film might lose: 2 CH4."]}, "run_times": ["r²SCAN+rVV10 relaxation, perturbation theory with a field and Allen–Feldman sums in our DFT code (140 atoms): 708 s on 16 vCPUs (AMD EPYC)."]}